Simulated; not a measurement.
{"formula": "Ca4Cu3Sb8", "space_group": "P-4m2", "property": "orbital make-up of the electronic states", "method": {"name": "r²SCAN+rVV10, with Löwdin's projections of the states", "program": "our DFT code", "known_error": "In our tests on 61 crystals, our DFT code and VASP agreed within 0.05 eV on a centre and 1 point on a share nine times in ten, but another choice of orbitals often changes a share by 10 to 60% of itself, and typically moves a centre by 0.1 eV, or by 0.3 for an early metal's d and 0.7 for a metal's p."}, "notes": ["Our DFT code projects the states on free atoms' orbitals, made orthogonal by Löwdin's method, and our own script averages over energy, so counts and shares are approximate.", "A shell's centre is the mean energy of the middle 80% of its filled states, over all its element's atoms, and its marks are the means around their 10% and 90% points. Its count includes its share of the bonds, so a formally empty shell has one too.", "Energies are from the Fermi level, and states are counted down to −12 eV, or −17 for Sb 5s and Sb 5p. A shell may have gaps between its marks, so its centre is a mean and needn't be a level. Weight in a distant band can pull a mark far out, and the centre too.", "Densities of states are of both spins, and are converged to about 5%, except beside narrow peaks and in dips. Those at the Fermi level are averaged over about 0.1 eV, so beside a steep edge they take in its tail.", "The rest of the states lies in shells that aren't named, such as most elements' outer s, or in no orbital, as between the atoms. Most metals' empty p shells aren't projected on, so their neighbours' counts and shares take in part of that weight.", "The empty d shell of Ca is projected on for the shares, and not for the counts.", "The d shell of Ca is wide enough to take in part of the neighbours' states, so its weight at the Fermi level can be too high.", "These states are calculated without spin–orbit coupling, which would split Sb 5p."], "values": {"filled_shells": {"Cu 3d": {"electrons_per_atom": 9.8, "centre_eV": -3.37, "lower_mark_eV": -4.1, "upper_mark_eV": -2.2}, "Sb 5s": {"electrons_per_atom": 1.8, "centre_eV": -9.16, "lower_mark_eV": -10.9, "upper_mark_eV": -4.4}, "Sb 5p": {"electrons_per_atom": 3.9, "centre_eV": -2.52, "lower_mark_eV": -5.4, "upper_mark_eV": -0.5}}, "states_at_the_fermi_level_per_eV_per_atom": 0.48, "mean_states_per_eV_per_atom_in_ranges_from_the_fermi_level": {"−1.5 to 0 eV": 0.57, "−0.3 to 0 eV": 0.52, "0 to 0.3 eV": 0.44, "0 to 1.5 eV": 0.3}, "shares_at_the_fermi_level_percent": {"Sb 5p": 67, "Ca 3d": 18, "Cu 3d": 7, "Sb 5s": 3, "the rest": 4}, "states_at_the_fermi_level_per_eV_per_atom_of_its_element": {"Ca 3d": 0.33, "Cu 3d": 0.17, "Sb 5s": 0.025, "Sb 5p": 0.6}}, "structure": {"cell": {"a": 4.333, "c": 19.914}, "sites": [["Ca", "2g", 0, 0.5, 0.1232], ["Ca", "2g", 0, 0.5, 0.6178], ["Cu", "1a", 0, 0, 0], ["Cu", "1b", 0.5, 0.5, 0], ["Cu", "1c", 0.5, 0.5, 0.5], ["Sb", "2e", 0, 0, 0.2514], ["Sb", "2f", 0.5, 0.5, 0.2539], ["Sb", "2g", 0, 0.5, 0.4367], ["Sb", "2g", 0, 0.5, 0.927]], "relaxed_in": "r²SCAN+rVV10", "starting_structure": "a calculated one from the Alexandria database"}, "ground_state": {"method": "r²SCAN+rVV10", "program": "our DFT code", "energy_above_hull_meV_per_atom": 60, "magnetic_order": "none"}, "notes_on_the_results": {"notes": ["Within 1.5 eV of the Fermi level the density of states, per eV and atom and averaged over about 0.1 eV, is highest (0.63) at −1.15 eV. Within 1.5 eV of the Fermi level it is lowest (0.12) at +1.35 eV."]}, "run_times": {"this_property": ["Our DFT code, r²SCAN+rVV10 single point with density of states, 2 runs (15 atoms, 192 k-points, 900-point k-mesh for the density of states): 2.0 to 2.4 min each on 16 vCPUs (Intel Xeon).", "Of these, the runs added for the analysis of the shells (methods run: r²SCAN+rVV10) used 38 vCPU-minutes.", "Of these, the runs added for the analysis of the Fermi level (methods run: r²SCAN+rVV10) used 32 vCPU-minutes.", "A calculation may also rest on runs that weren't added for it."]}}